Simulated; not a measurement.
{"formula": "NiCoGaO4", "space_group": "P4_122", "property": "magnetic ground state among collinear orders", "method": {"name": "r²SCAN+U (U = 2.4 eV on Ni and 2.3 eV on Co)", "program": "dft", "known_error": "On oxides and halides with a U in our tests, it told rightly whether a magnet has a net moment or is an antiferromagnet in 158 of 184, missed measured ordered moments by 0.3 μB on average, and gave an order to 10 of 11 that really have none. Its competing phases and elements may have used one too. Put on one zero, their energies agreed within 0.13 meV per atom in nine of ten, but about one magnetic run in fifty ended in another state."}, "notes": ["The moments are spins alone, and a site's is that within a sphere whose radius is about 0.4 of its atom's shortest bond.", "A label such as O1 counts that element's sites, in the structure's order.", "In our tests on oxides of divalent Mn or Ni, the gap in r²SCAN with a U was mostly too narrow, by up to 1.8 eV."], "caution": "Some of these results are doubtful; see the notes after them.", "values": {"magnetic_order": "antiferromagnetic", "kind_of_order_is_decided_in_this_method": true, "net_moment_μB_per_formula_unit": 0.0, "site_moments_μB": {"Ni": [1.68, -1.68], "O1": [0.08, -0.08], "O2": [0.04, -0.04]}, "list_of_orders": [{"order": "the ground state's order (spins opposed in none of the Ni–Ni pairs at 2.87 Å, half at 4.98 Å, all at 5.00 Å and all at 5.78 Å)", "energy_meV_per_magnetic_atom": -3.5}, {"order": "spins opposed in half of the Ni–Ni pairs at 2.87 Å, half at 4.98 Å, half at 5.00 Å and all at 5.78 Å", "energy_meV_per_magnetic_atom": -1.3}, {"order": "parallel spins", "energy_meV_per_magnetic_atom": 0}, {"order": "spins opposed in all of the Ni–Ni pairs at 2.87 Å, half at 4.98 Å, none at 5.00 Å and all at 5.78 Å", "energy_meV_per_magnetic_atom": 1.0}]}, "structure": {"cell": {"a": 5.779, "c": 8.102}, "sites": [["Ni", "4a", 0, 0.2489, 0], ["Co", "4b", 0.5, 0.2518, 0], ["Ga", "4c", 0.2533, 0.2533, 0.375], ["O", "8d", 0.0173, 0.264, 0.748], ["O", "8d", 0.2631, 0.486, 0.9868]], "relaxed_in": "r²SCAN+U (U = 2.4 eV on Ni and 2.3 eV on Co)", "starting_structure": "a guess, made by putting other elements into another crystal's structure, and relaxing or resizing it with learned potentials"}, "ground_state": {"method": "r²SCAN+U", "program": "dft", "energy_above_hull_meV_per_atom": 0}, "notes_on_the_results": {"notes": ["By their coarse meshes of k-points, the list's energies can be several meV off.", "Spins are parallel out to 4.97 Å, and opposed in all of the Ni–Ni pairs at 4.98 Å and in all at 5.00 Å. The spins form (110) layers 2.1 Å apart, two up and two down.", "This is the lowest state found from 13 collinear starts. The list's distances and energies, per Ni, are from rougher runs with fewer k-points, on the structure relaxed from parallel spins. With the two compared states relaxed and with the full k-points, this state lies 3.5 meV per Ni below parallel spins. The list leaves out further states, from +2.6 up.", "A run that starts from free atoms' orbitals, with high parallel spins, ends instead in another insulating state with moments of 3.0 μB. That lies 110 meV per atom above the lowest state that a search of the orbitals finds, with both on a starting guess that a learned potential had relaxed and DFT hadn't."]}}